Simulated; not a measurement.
{"formula": "Pt2Te3", "space_group": "R-3m", "property": "dilute substitutional solute", "of": {"solute": "Sc"}, "method": {"name": "r²SCAN+rVV10 supercell, relaxed in a fixed cell and corrected for its strain", "program": "dft", "known_error": "In pure non-magnetic metals, plain r²SCAN missed 22 measured heats of solution by 0.13 eV on average and up to 0.5, 32 changes of volume by 0.6 Å³ and up to 3.8, with transition metals' the worst, and 18 bindings with a vacancy by 0.07 eV and up to 0.2, and all three heats at saturation were 0.3 to 0.7 eV too high; no compound was checked."}, "notes": ["One atom of Sc took the place of one of Te or Pt in a supercell of 70 atoms that repeats every 10.6 Å, and the atoms were relaxed in the fixed cell. Each of five unlike sites was calculated.", "An element's sites are numbered in the order in which the structure lists them.", "The values leave out spin–orbit coupling."], "values": {"replaces": "Te", "site": ["Te", "6c", 0, 0, 0.2551], "heat_of_solution_from_its_element_eV": -1.76, "chemical_potential_of_the_replaced_atom_for_that_heat_from_its_element_eV": -0.52, "heat_of_solution_at_saturation_eV": 1.81, "change_of_volume_Å3_per_solute_atom": -1.1}, "structure": {"cell": {"a": 4.012, "c": 51.653}, "sites": [["Pt", "6c", 0, 0, 0.0514], ["Pt", "6c", 0, 0, 0.1526], ["Te", "6c", 0, 0, 0.2551], ["Te", "6c", 0, 0, 0.3584], ["Te", "6c", 0, 0, 0.4625]], "relaxed_in": "r²SCAN+rVV10", "starting_structure": "a measured one from the Crystallography Open Database"}, "ground_state": {"method": "r²SCAN+rVV10", "program": "dft", "energy_above_hull_meV_per_atom": 0, "magnetic_order": "none"}, "notes_on_the_results": {"notes": ["Its heat of solution on Te1 is −1.76 eV, counted from hcp Sc (space group P6_3/mmc, ferromagnetic in r²SCAN+rVV10, unlike the real metal; the moments lower that metal by about 40 meV per Sc atom), so dissolving it gives off heat. That is for the growth of the host that favours the solute most, with a chemical potential, counted from the element at 0 K, of −0.52 eV for Te, in equilibrium with solid Pt₃Te₄ from the Materials Project. The heat would be −1.64 eV on Te2, −1.55 eV on Pt2, −1.44 eV on Pt1 and −1.36 eV on Te3, in the growth that favours each. So those differences needn't be site preferences. The Sc prefers the site of Te1 to that of Pt2 by 0.27 eV where the host is grown poorest in Te, and the site of Te1 to that of Pt2 by 0.17 eV where it is poorest in Pt. At saturation the heat on Te1 is 1.81 eV, with chemical potentials, counted from the elements at 0 K, of −3.53 eV for Sc and −0.48 eV for Te, in equilibrium with solid PtTe₂ from the Materials Project and solid ScPt₃ from the Materials Project. The higher the heat at saturation, the less dissolves.", "With the Sc on Te1, relaxing moves the nearest atoms: 3 Pt by 0.03 Å inwards. The Sc stays on the site, and as nearest neighbours has 3 Pt at 2.67 Å. By the cell's stress and the host's bulk modulus, each atom of Sc would shrink the crystal by 1.1 Å³, or 4% of a mean atom's volume. The Sc has next to no moment.", "On Te2 the Sc would change the volume by −0.9 Å³, and has 3 Pt at 2.64 Å. On Pt2 it would change the volume by +6.6 Å³, and has 3 Pt at 2.68 Å and 3 Te at 2.89 Å. On Pt1 it would change the volume by +7.5 Å³, and has 6 Te at 2.85 Å. On Te3 it would change the volume by −1.8 Å³, and has 3 Pt at 2.57 Å.", "No site between the atoms was calculated. Each cell was relaxed again after the Sc had been pushed 0.3 Å off its place, so that no symmetry could hold it. That gained no more than 0.02 eV. A lower form may still have been missed. Zero-point motion and the entropy of vibrations are left out."]}, "run_times": {"this_property": ["Choice of a supercell: 2 s on 16 vCPUs (Intel Xeon).", "r²SCAN+rVV10 single point (10 atoms, 756 k-points): 34 s on 16 vCPUs (AMD EPYC).", "r²SCAN+rVV10 single point, 12 runs: from 35 s (10 atoms, 756 k-points) to 8.6 min (70 atoms, 108 k-points) on 16 vCPUs (AMD EPYC), summing to 52 min.", "r²SCAN+rVV10 relaxation in a fixed cell, 15 runs (70 atoms, 12 k-points): from 92 s (4 steps) to 3.0 min (7 steps) on 16 vCPUs (AMD EPYC), summing to 31 min.", "Together these used 22 vCPU-hours.", "Its runs, timed or not, include those on the perfect crystal, but not any shared ones behind its elements' energies and its competing phases."]}}